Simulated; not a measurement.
{"formula": "Ag3MnF6", "space_group": "P2_1/c", "property": "orbital make-up of the electronic states", "method": {"name": "r²SCAN+U (U = 1.7 eV on Mn), with Löwdin's projections of the states", "program": "our DFT code", "known_error": "In our tests on eleven compounds of Cr to Ni, VASP's U, which acts on other orbitals than our DFT code's, gave the d states 1 to 9 points more of the valence edge, in one made the lowest empty state another band's, and moved the d states' centre up by up to 0.4 eV and the anion's p down by up to 0.6 in the five where those were compared, while another choice of orbitals often changes a share by 10 to 60% of itself."}, "notes": ["Our DFT code projects the states on free atoms' orbitals, made orthogonal by Löwdin's method, and our own script averages over energy, so counts and shares are approximate.", "A shell's centre is the mean energy of the middle 80% of its filled states, over all its element's atoms, and its marks are the means around their 10% and 90% points. Its count includes its share of the bonds, so a formally empty shell has one too.", "What a shell has below the lowest energy that is counted, as in the 2s bands of N, O and F, is left out, so its count can be short.", "Energies are from the valence-band top, and states are counted down to −12 eV. A shell may have gaps between its marks, so its centre is a mean and needn't be a level. Weight in a distant band can pull a mark far out, and the centre too.", "The U lowers the filled states of the shell that it acts on and raises the empty ones, so these figures depend on its size.", "The shares of the highest filled and the lowest empty state are means over any states that are degenerate with them. Those within 0.3 eV can differ, since a flatter band nearby can outweigh that state.", "The rest of the states lies in shells that aren't named, such as most elements' outer s, or in no orbital, as between the atoms. Most metals' empty p shells aren't projected on, so their neighbours' counts and shares take in part of that weight.", "The remaining notes are on the crystal's structure and ground state.", "In our tests on five chlorides and bromides, the gap in r²SCAN with a U was up to 1.5 eV too narrow. We have tested no fluoride, whose gap may be several eV too narrow.", "r²SCAN+U can choose the wrong magnetic order, or give one to a crystal that really has none."], "caution": "The crystal's structure or ground state is in some doubt; see the notes after the results.", "structure": {"cell": {"a": 5.83, "b": 6.022, "c": 9.174, "beta": 120.79}, "sites": [["Ag", "2a", 0, 0, 0], ["Ag", "4e", 0.1971, 0.0793, 0.7411], ["Mn", "2d", 0.5, 0, 0.5], ["F", "4e", 0.1453, 0.1705, 0.4401], ["F", "4e", 0.3093, 0.7342, 0.4412], ["F", "4e", 0.4145, 0.0421, 0.2748]], "relaxed_in": "r²SCAN+U (U = 1.7 eV on Mn)", "starting_structure": "a calculated one from the Alexandria database"}, "values": {"filled_shells": {"Ag 4d": {"electrons_per_atom": 9.9, "centre_eV": -1.43, "lower_mark_eV": -3.2, "upper_mark_eV": -0.8}, "Mn 3d": {"electrons_per_atom": 4.8, "centre_eV": -4.24, "lower_mark_eV": -6.5, "upper_mark_eV": -1.4}, "F 2p": {"electrons_per_atom": 5.7, "centre_eV": -4.59, "lower_mark_eV": -6.1, "upper_mark_eV": -2.3}}, "shares_within_0.3_eV_of_the_valence_band_top_percent": {"Ag 4d": 45, "F 2p": 33, "Mn 3d": 20, "the rest": 3}, "shares_within_0.3_eV_of_the_conduction_band_bottom_percent": {"Mn 3d": 59, "F 2p": 31, "Ag 4d": 4, "the rest": 7}, "shares_of_the_highest_filled_state_percent": {"Ag 4d": 41, "F 2p": 36, "Mn 3d": 20, "the rest": 3}, "shares_of_the_lowest_empty_state_percent": {"Mn 3d": 63, "F 2p": 28, "Ag 4d": 1, "the rest": 8}, "other_spins_edge_below_the_valence_band_top_eV": 0.51, "other_spins_edge_above_the_conduction_band_bottom_eV": 0.23, "top_and_bottom_have_opposite_spins": false}, "ground_state": {"method": "r²SCAN+U", "program": "our DFT code", "energy_above_hull_meV_per_atom": 8, "magnetic_order": "ferromagnetic", "kind_of_order_is_decided_in_this_method": false}, "notes_on_the_results": {"notes": ["The remaining notes are on the crystal's structure and ground state.", "The magnetic order is undecided, since the lowest states are too close to rank with confidence.", "The gap depends on the order: in r²SCAN+U and on the same k-points, another state, with opposed spins and no net moment, has a gap that is 0.23 eV wider.", "The electrons with a U may settle in several states, and this is the lowest that a search found in this cell."]}, "run_times": {"this_property": ["Our DFT code, r²SCAN+U single point with density of states (20 atoms, 80 k-points, 630-point k-mesh for the density of states, spin-polarised): 99 s on 16 vCPUs (AMD EPYC)."]}}